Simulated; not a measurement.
{"formula": "Fe4O3F5", "space_group": "Cm", "property": "Bader charges", "method": {"name": "r²SCAN+U (U = 2.5 eV on Fe), with Bader's analysis of the density", "program": "our DFT code", "known_error": "In our tests on over 100 crystals, our DFT code's and VASP's mean charges of an element differed by 0.01 e in the median, and by about 0.3 e at most, in perchlorates, where our DFT code's match a calculation with all the electrons."}, "notes": ["Sites are numbered by element in the order of the structure's list, and are given only where an element's atoms differ by 0.05 e or more.", "A Bader charge is not an oxidation state: in a salt it's usually smaller, and in an alloy it also counts how the atoms share the space.", "Our own script averages the atoms' charges, and gives any maximum of the density on a bond between two like atoms of a non-metal or metalloid to those atoms.", "The remaining notes are on the crystal's structure and ground state.", "In our tests on five chlorides and bromides, the gap in r²SCAN with a U was up to 1.5 eV too narrow. We have tested no fluoride, whose gap may be several eV too narrow.", "r²SCAN+U can choose the wrong magnetic order, or give one to a crystal that really has none."], "caution": "The crystal's structure or ground state is in some doubt; see the notes after the results.", "structure": {"cell": {"a": 9.403, "b": 6.087, "c": 10.23, "beta": 112.85}, "sites": [["Fe", "2a", 0, 0, 0], ["Fe", "2a", 0.2417, 0, 0.5105], ["Fe", "2a", 0.484, 0, 0.0155], ["Fe", "2a", 0.7434, 0, 0.5031], ["Fe", "4b", 0.1231, 0.2413, 0.7481], ["Fe", "4b", 0.3721, 0.2631, 0.2475], ["O", "2a", 0.0736, 0, 0.8546], ["O", "2a", 0.1765, 0, 0.6602], ["O", "2a", 0.4127, 0, 0.1636], ["O", "2a", 0.666, 0, 0.653], ["O", "2a", 0.8184, 0, 0.3522], ["O", "2a", 0.9254, 0, 0.1504], ["F", "2a", 0.3143, 0, 0.3556], ["F", "2a", 0.5614, 0, 0.8539], ["F", "4b", 0.0904, 0.261, 0.403], ["F", "4b", 0.147, 0.2441, 0.1038], ["F", "4b", 0.3408, 0.2654, 0.9021], ["F", "4b", 0.3986, 0.2622, 0.6045]], "relaxed_in": "r²SCAN+U (U = 2.5 eV on Fe)", "starting_structure": "a calculated one from the Materials Project"}, "values": {"mean_charges_e": {"Fe": 1.9, "O": -1.22, "F": -0.79}, "charges_of_unlike_sites_e": {"Fe1": 2.02, "Fe2": 1.59, "Fe3": 1.58, "Fe4": 2.02, "Fe5": 2.0, "Fe6": 1.99}, "mean_basin_volumes_Å3": {"Fe": 8.1, "O": 13.5, "F": 12.4}}, "ground_state": {"method": "r²SCAN+U", "program": "our DFT code", "energy_above_hull_meV_per_atom": 44, "magnetic_order": "ferrimagnetic"}, "notes_on_the_results": {"notes": ["The remaining notes are on the crystal's structure and ground state.", "Another structure of this formula, one from the Materials Project in space group Imm2, lies 6 meV per atom below the crystal."]}, "run_times": {"this_property": ["Our DFT code, r²SCAN+U single point with Bader charges (24 atoms, 147 k-points, spin-polarised): 1.8 min on 16 vCPUs (Intel Xeon)."]}}